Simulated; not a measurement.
{"formula": "Ti2VRh9", "space_group": "P4/mmm", "property": "Bader charges", "method": {"name": "r²SCAN, with Bader's analysis of the density", "program": "our DFT code", "known_error": "In our tests on over 100 crystals, our DFT code's and VASP's mean charges of an element differed by 0.01 e in the median, and by about 0.3 e at most, in perchlorates, where our DFT code's match a calculation with all the electrons."}, "notes": ["Sites are numbered by element in the order of the structure's list, and are given only where an element's atoms differ by 0.05 e or more.", "A Bader charge is not an oxidation state: in a salt it's usually smaller, and in an alloy it also counts how the atoms share the space.", "Our own script averages the atoms' charges, and gives any maximum of the density on a bond between two like atoms of a non-metal or metalloid to those atoms.", "Electrons between the atoms, as in an electride, count as an atom's unless the density has a maximum there."], "values": {"mean_charges_e": {"Ti": 1.56, "V": 1.3, "Rh": -0.49}, "charges_of_unlike_sites_e": {"Rh1": -0.4, "Rh2": -0.53, "Rh3": -0.54, "Rh4": -0.47}, "mean_basin_volumes_Å3": {"Ti": 8.9, "V": 9.1, "Rh": 15.4}}, "structure": {"cell": {"a": 3.804, "c": 11.424}, "sites": [["Ti", "2g", 0, 0, 0.3343], ["V", "1a", 0, 0, 0], ["Rh", "1c", 0.5, 0.5, 0], ["Rh", "2e", 0, 0.5, 0.5], ["Rh", "2h", 0.5, 0.5, 0.3314], ["Rh", "4i", 0, 0.5, 0.1619]], "relaxed_in": "r²SCAN", "starting_structure": "a calculated one from the Alexandria database"}, "ground_state": {"method": "r²SCAN", "program": "our DFT code", "energy_above_hull_meV_per_atom": 0, "magnetic_order": "none"}, "run_times": {"this_property": ["Our DFT code, r²SCAN single point with Bader charges (12 atoms, 486 k-points): 28 s on 4 vCPUs (AMD EPYC)."]}}